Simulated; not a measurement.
{"fragment": "TiBr", "formula": "TiBr", "covered_by": "Si*, 12 in the cell, or 8.8 a nm²", "face": "C54-TiSi₂(111)", "about": "Part of a network of reactions for the thermal atomic layer deposition of TiSi2 on itself. The slab was cut from the crystal at rev-vdW-DF2's lattice (a = 4.805, b = 8.267, c = 8.541 Å), and is 6.9 Å thick, with its lowest 42% of atoms held and Si outermost. In rev-vdW-DF2 it had the lowest surface energy of 26 endings of 9 low-index faces that aren't polar, each in its smallest cell, at chemical potentials midway between those of the film's equilibria with its two neighbouring solids. In rev-vdW-DF2's tests of this slab with Cl, CO and an adatom, a finer k-mesh than the energies' moved an energy of adsorption by up to 0.01 eV (1.1%), a wider cell (where the site was the same) by 0.006 eV (0.5%), and more held layers by 0.04 eV (3.5%), where the percentages are of those energies' mean size. The film is taken to be this form of the crystal, though it may grow in another, or be amorphous.", "method": "Plane-wave PAW DFT in our DFT code. rev-vdW-DF2 made the structures and vibrations, from starts that learned potentials proposed, and r²SCAN+rVV10, optB88-vdW and RPBE are single points on those structures. optB88-vdW is close kin to rev-vdW-DF2, so their agreement shows little. RPBE has no dispersion, so it binds large fragments too weakly, to the slab and to each other. A star marks what is adsorbed. Energies are electronic, with no zero-point energy unless they say so. PET-MAD ran with D3 dispersion. The slab is Ti24Si48, with its lowest 30 atoms held, in a cell of 1.36 nm² by 25 Å, with a dipole correction. Its k-mesh is 2×2 shifted for structures and 3×3 for energies, which are extrapolated from a Gaussian smearing of 0.2 eV. Each energy had a search for lower electronic states. rev-vdW-DF2's also tested for a magnet, and the other methods have spin only where it found one. In a bond or a structure the slab's atoms are marked (s) and the layer's (l), and z is from the slab's highest atom under the layer alone. Atoms count as bonded within 1.22 times the sum of their covalent radii plus 0.1 Å, and hollows of different stacking aren't told apart. Wavenumbers are with the slab held still, so by the reduced mass the stretch of a bond to one of its atoms is too low, by up to about half where that atom is much the lighter. The layer is held still too, so the stretch of a heavy atom's bond to one of its light atoms can be several times too low. The layer serves as the surface. Its atoms stay near their places in the lowest arrangement found in which all touch the slab, and none of the slab's moves by over about 1.8 Å. Each energy is taken against that layer alone. Whatever the equation names is added to the whole layer. Whether such a layer would form, or last at a process's temperature, isn't tested here.", "the_layer_alone_in_rev-vdW-DF2": {"copies_by_their_bonds": {"Si to 4 Si and 2 Ti": 6, "Si to 2 Si and 1 Ti": 6}, "contacts_of_bonding_length_between_copies": {"Si–Si": 12}, "it_rebuilds_the_face": "It moves atoms of the slab by up to about 1.2 Å."}, "known_errors": ["Against 9 binding energies of H, O and small molecules on Ru, Rh and Ir, derived from measurements, the mean absolute error was 0.33 eV (29% of the mean size) in rev-vdW-DF2, 0.49 (43%) in r²SCAN+rVV10, 0.33 (29%) in optB88-vdW and 0.29 (25%) in RPBE. In rev-vdW-DF2, all of them were too strong. RPBE's error is mostly that of NH₃ and two alkanes, which it binds too weakly or not at all. In rev-vdW-DF2, 7 differences between them of over 0.2 eV (0.61 on average) were 25% off, and 100% had the right sign. So rev-vdW-DF2 missed our pass mark (0.2 eV and 25%, with differences under 50% off and 85% right in sign). Trends between faces are barely tested. No measured case had a halogen, a precursor or a large ligand, or was on Mo or a compound.", "In all 26 whole reactions that were checked against tabulated enthalpies (of metal halides, carbonyls and RuO₄), all four methods put the way from the gaseous precursor to the film too far uphill, by a mean 1.6 to 1.9 eV a molecule (47% to 57% of the mean size). Their spread doesn't show this error, and how it's shared among the steps is unknown.", "That check is of clean faces. Among spectators only two values were checked, water's binding among O on Ru and CO's barrier to burning among O on Rh (with 0.44 of a layer, against the measured 0.5), and the mean absolute error was 0.18 eV (20% of the mean size) in rev-vdW-DF2, 0.33 (37%) in r²SCAN+rVV10, 0.18 (21%) in optB88-vdW and 0.27 (30%) in RPBE. These are too few for a pass.", "A lower arrangement may exist. A fragment that is no step's reactant has seldom had such a start.", "Of 161 random states and tops on covered faces, a search twice as long from another seed found one lower by over 0.1 eV for 29 (18%), by 1.12 eV at most, and only a higher one for 25. It found one for 1 of the 2 that had none.", "In 14 random cases with no spin in the narrower cells, VASP's r²SCAN+rVV10 gave the saddles' heights over their two ends within 0.008 eV of this program's on average (1.0% of their mean size), and 0.04 eV at worst."], "search": "The learned potential PET-MAD relaxed 40 starts, and then 16 changes to the lowest. Another learned potential relaxed the lowest again, with more starts. DFT relaxed 2 of the proposed structures.", "reaction": "Ti(solid) + HBr(g) → TiBr* + 0.5 H2(g)", "its_energy_eV": {"covered": {"rev-vdW-DF2": -2.55, "r²SCAN+rVV10": -2.78, "optB88-vdW": -2.57, "RPBE": -2.24, "range": "0.54 eV, 21% of their mean size (0.23 eV without RPBE)", "signs": "agree"}, "clean": {"rev-vdW-DF2": -2.45, "r²SCAN+rVV10": -2.6, "optB88-vdW": -2.53, "RPBE": -2.24}}, "rise_from_the_clean_face_eV": {"rev-vdW-DF2": -0.1, "r²SCAN+rVV10": -0.18, "optB88-vdW": -0.05, "RPBE": 0.0, "range": "0.18 eV, of values near zero (0.13 eV without RPBE)", "signs": "too near zero to tell"}, "in_rev-vdW-DF2": {"bonded": "Ti to 5 Si and 1 Ti", "bonded_on_the_clean_face": "Ti to 4 Si and 2 Ti", "bonds_to_the_slab_Å": {"Ti1–Si(s)": [2.46, 2.76], "Ti1–Si(l)": [2.51, 2.59, 2.64], "Ti1–Ti(s)": [3.2]}, "own_bonds_Å": {"Ti1–Br2": 2.37}, "bader_charge_e": 0.76, "bader_charges_e": {"Ti1": 1.28, "Br2": -0.53}, "work_function_eV": {"the_layer_alone": 5.03, "with_it": 5.27}, "wavenumbers_cm-1": "20 44 99 212 251 333", "structure_Å": "Ti1 0.00 0.00 1.43; Br2 0.08 0.16 3.79; Ti(s) -1.77 0.19 -1.24; Si(s) 0.22 -1.33 -0.99; Si(s) 0.32 2.00 0.03; Si(l) 2.30 0.23 0.44; Si(l) 1.13 -2.30 1.08; Si(l) -1.95 1.75 1.09"}, "run_times": ["a search for a fragment's layers with the learned potential PET-MAD (102 atoms): 2,171 s on 16 vCPUs (AMD EPYC).", "anneals by molecular dynamics, and relaxations with a learned potential, and not DFT (84 atoms): 143 s on one shared H100.", "relaxations with a learned potential, and not DFT, 2 runs (84 to 86 atoms): 1 to 9 s each on one shared H100.", "rev-vdW-DF2 relaxation of a slab in our DFT code, 5 runs (84 to 86 atoms): 48 to 288 s each on 16 vCPUs (AMD EPYC, Intel Xeon).", "rev-vdW-DF2 single point on a slab in our DFT code, with a search for lower electronic states, 4 runs (84 to 86 atoms): 19 to 692 s each on 16 vCPUs (AMD EPYC, Intel Xeon).", "a search for a fragment's poses with the learned potential PET-MAD (86 atoms): 160 s on 16 vCPUs (AMD EPYC).", "r²SCAN+rVV10 single point on a slab in our DFT code, with a search for lower electronic states, 2 runs (84 to 86 atoms): 125 to 132 s each on 16 vCPUs (AMD EPYC).", "optB88-vdW single point on a slab in our DFT code, with a search for lower electronic states, 2 runs (84 to 86 atoms): 71 to 78 s each on 16 vCPUs (Intel Xeon).", "RPBE single point on a slab in our DFT code, with a search for lower electronic states, 2 runs (84 to 86 atoms): 37 to 77 s each on 16 vCPUs (AMD EPYC, Intel Xeon).", "rev-vdW-DF2 force constants of an adsorbate by finite differences in our DFT code (86 atoms): 228 s on 16 vCPUs (Intel Xeon)."]}